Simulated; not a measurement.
{"formula": "SnS2", "space_group": "P-3m1", "property": "the optical frequencies, with the atoms that move in each", "method": {"name": "lattice dynamics at Γ, starting from the crystal as relaxed in LDA", "program": "our DFT code", "run_in": "LDA", "as_run": ["Our DFT code calculated the vibrations at Γ by perturbation theory in LDA, for the relaxed crystal."], "in_general": "The harmonic frequencies at the zone centre of the primitive cell are calculated in the ground state's own method and magnetic order, for a metal or an insulator. They leave out the longitudinal shift, anharmonicity and the rest of the zone, so they can't show that a crystal is stable. Against 15 or more crystals' measurements, r²SCAN's and HSE06's highest frequency was typically 2 or 3% off, more if soft. Our DFT code gives the force constants, or VASP the forces on displaced atoms, from which our own scripts take them. The scripts impose the crystal's symmetry and the acoustic sum rule, and find the modes."}, "notes": ["Our DFT code calculated the vibrations at Γ by perturbation theory in LDA, for the relaxed crystal."], "structure": {"cell": {"a": 3.632, "c": 5.699}, "sites": [["Sn", "1a", 0, 0, 0], ["S", "2d", "1/3", "2/3", 0.2574]], "relaxed_in": "LDA", "starting_structure": "a measured one from the Crystallography Open Database"}, "values": {"lowest_optical_vibration_at_Γ_in_cm⁻¹": 206, "highest_vibration_at_Γ_without_the_longitudinal_shift_in_cm⁻¹": 336}, "notes_on_the_results": {"notes": ["Optical vibrations at Γ in cm⁻¹, each with the element that has the largest share of its kinetic energy: 206 (×2, 65% S), 213 (×2, 100% S), 308 (100% S), 336 (65% S). In a polar crystal these are the transverse frequencies.", "Each element's frequency in cm⁻¹, if one of its atoms moved in every primitive cell, all in step, with the other atoms held, as a root mean square over sites and directions: Sn 152 and S 229. That leaves out the forces between an atom and its own copies, the nearest 3.6 Å away, so an atom that moved alone could be far faster. The root mean square of all the frequencies at Γ, with the three acoustic ones as zero, is 206 cm⁻¹."]}, "run_times": {"this_calculation": ["Our DFT code, LDA DFPT Γ-point phonons with their ground state (3 atoms, 288 k-points): 5 s on 4 vCPUs (Intel Xeon)."]}}